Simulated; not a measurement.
{"film": "amorphous LaAlO₃", "gas": "H₂O", "method": "Plane-wave PAW DFT in VASP 6.6.1, at Γ, in fixed periodic cells with one neutral molecule or atom of the gas. The learned potential PET-MAD-S 1.6, with D3, proposed the sites and paths, and chose the optimiser's steps. Any structure here was then relaxed on r²SCAN+rVV10's own forces, with a cutoff of 400 eV and VASP's standard PAW datasets for most non-metals. Those settings also gave the vibrations, and leave multiple bonds such as N₂'s about 1% too long. Energies are single points at those structures, with more accurate datasets and a cutoff of 600 eV, in r²SCAN+rVV10, rev-vdW-DF2, PBE0-D3(BJ) and r²SCAN. The last lacks long-range dispersion, and any of them may prefer another site or path than the first's. Spin is assumed to be absent. Energies have no zero-point or thermal term, unless they say so.", "cells": "The film is modelled by 6 periodic cells, with no surface, which were chosen from 8 for a low energy and a wide gap. First the learned potential PET-MAD-S 1.6 quenched them from the melt at a median of about 60 K/ps, with springs to keep hot anions from pairing. r²SCAN, in an earlier build of our DFT code, then aged each by keeping whichever of over 100 local disturbances lowered it, and r²SCAN+rVV10 relaxed it to zero stress. This case tried 5 of them, with their atoms relaxed again in VASP.", "check_against_measurements": "This case has no verdict of its own. r²SCAN+rVV10's medians, with zero-point energy, were compared with measurements by marks that were set beforehand. For He, Ne, H₂, O₂, Ar and N₂ in plain, melt-quenched amorphous SiO₂ they're 0.07 eV from silica glass's heats of solution on average, and five bind too strongly. That passes the mark of 0.1 eV, but is 64% of their mean size, so it shows little more than that they're small. SiO₂ of ordinary density that was built by bond switching does the same.", "known_errors": "These are in r²SCAN+rVV10, with percentages of the values' mean size. A case's cells scatter by 0.12 eV (33%) on average, as a standard deviation, so a median of five is itself rough. In cells of 22 films, nearly all of light elements, eight k-points, relaxing at the final settings, or single points in a second code (our DFT code) each moved the value by at most 0.006 eV (under 2%) on average, as did eight copies of the cell with one molecule, in the learned potential. A harder search from another seed found a site more than 0.05 eV lower in 1 of 30 cells, by 0.38 eV (57% of that one).", "film_alone": {"atoms_in_a_cell": {"Al": 21, "La": 21, "O": 63}, "density_g_per_cm3": 4.96, "median_gap_at_Γ_eV": {"r²SCAN+rVV10": 4.14, "rev-vdW-DF2": 3.63, "PBE0-D3(BJ)": 6.0, "r²SCAN": 4.22}}, "definitions": "A cell's energy of solution is that of moving one molecule or atom from the vacuum to the lowest site found in that cell, and is negative where it binds. The gas has to stay whole, with no new covalent bond, though it may bind to a metal's ion, and H₂O, NH₃, HF and H₂ to any cation. The potential relaxed it from dozens of starts in each cell, and r²SCAN+rVV10 from the lowest few of those. A real film also has rare sites that cells so small lack, which could hold the first of a gas more tightly. The gas's vibrations are harmonic, with the film held. One whose force constant is negative or under 0.05 eV/Å² is listed as soft, and is raised to that wherever it's used. The film's strain energy is that of its atoms as they stand, with the gas taken away, minus the relaxed film's. Two of the film's atoms count as bonded up to 0.33 Å beyond their covalent radii's sum, but not a metal to a metal, Si or Ge, nor two cations that only share an edge. A bond is listed as broken or made only if their distance also changes by more than 0.5 Å.", "cells_with_a_value": 5, "doubts": ["Some of these results are doubtful; see the notes after them."], "free_gas_in_r²SCAN+rVV10": {"bonds_Å": [0.964, 0.965], "wavenumbers_per_cm": [1610, 3790, 3910]}, "median_energy_of_solution_eV": {"r²SCAN+rVV10": -1.06, "rev-vdW-DF2": -0.88, "PBE0-D3(BJ)": -1.09, "r²SCAN": -0.81}, "methods_with_dispersion_agree": {"on_the_sign": true, "spread_eV": 0.21, "as_a_percent_of_r²SCAN+rVV10's": 20}, "r²SCAN+rVV10's_median_with_the_gas's_zero-point_energy_eV": -0.95, "by_cell": {"cell 1": {"energy_above_the_free_gas_eV": {"r²SCAN+rVV10": -0.69, "rev-vdW-DF2": -0.54, "PBE0-D3(BJ)": -0.64, "r²SCAN": -0.44}, "r²SCAN+rVV10": {"zero-point_energy_above_the_free_gas's_eV": 0.12, "gas's_wavenumbers_per_cm": [260, 380, 440, 900, 1000, 1160, 1660, 2340, 3110], "gas's_bonds_Å": [0.998, 1.04], "nearest_contacts_Å": "H···O 1.44, H···O 1.66, O···Al 2.03, H···Al 2.34, H···Al 2.37, H···O 2.50", "gas's_Bader_charge": -0.11, "from_its_centre_to_the_untouched_film's_nearest_atom_Å": 2.26, "film's_largest_move_Å": "O 0.29", "film's_strain_energy_eV": 0.91, "film's_bonds_changed": "none", "gas's_atoms_from_its_centre_Å": "O 0.00 -0.06 -0.03; H 0.61 0.69 -0.28; H -0.56 0.26 0.79", "film's_atoms_within_4_Å_of_that_centre": "Al -1.20 -0.64 -1.56; O -1.52 0.93 1.62; O -1.01 -2.23 -0.74; O 1.75 1.52 -1.15; O 0.16 -0.02 -2.70; O -2.43 0.60 -1.08; O 2.38 -1.11 -1.00; Al 1.86 0.06 -2.16; O 1.85 1.17 1.84; La 1.18 -2.61 0.30; Al -2.40 1.67 0.31; O -1.32 3.06 -0.08; O -0.06 -2.50 2.34; La 0.34 2.94 1.77; La 3.52 0.42 0.45; La -2.44 -2.58 1.41; Al -1.79 0.88 3.36; O -2.23 -1.37 -2.90"}}, "cell 2": {"energy_above_the_free_gas_eV": {"r²SCAN+rVV10": -0.72, "rev-vdW-DF2": -0.5, "PBE0-D3(BJ)": -0.72, "r²SCAN": -0.46}, "r²SCAN+rVV10": {"zero-point_energy_above_the_free_gas's_eV": 0.1, "gas's_wavenumbers_per_cm": [290, 320, 420, 960, 980, 1090, 1550, 2300, 3050], "gas's_bonds_Å": [0.999, 1.043], "nearest_contacts_Å": "H···O 1.48, H···O 1.66, H···Al 2.28, H···Al 2.36, H···Al 2.42, O···O 2.55", "gas's_Bader_charge": -0.09, "from_its_centre_to_the_untouched_film's_nearest_atom_Å": 2.4, "film's_largest_move_Å": "O 0.21", "film's_strain_energy_eV": 0.39, "film's_bonds_changed": "none", "gas's_atoms_from_its_centre_Å": "O 0.03 -0.04 -0.04; H -0.99 0.18 0.04; H 0.58 0.43 0.64", "film's_atoms_within_4_Å_of_that_centre": "O -2.47 0.30 -0.05; La 0.12 -2.49 0.65; O 0.59 -1.79 -1.80; O 1.37 1.28 1.83; La 1.08 1.36 -2.07; O -0.35 -1.06 2.53; O 0.18 2.86 -0.39; Al 0.24 2.59 1.30; O 2.76 0.21 -0.96; Al 0.24 0.52 2.97; O -1.11 1.06 -2.62; O -1.06 1.72 2.28; Al 2.31 -1.42 -1.43; Al -2.63 1.37 1.36; O 2.46 -2.14 0.19; La -2.14 -1.01 -2.28; O -2.12 -2.73 -0.44"}}, "cell 3": {"energy_above_the_free_gas_eV": {"r²SCAN+rVV10": -1.06, "rev-vdW-DF2": -0.88, "PBE0-D3(BJ)": -1.09, "r²SCAN": -0.81}, "r²SCAN+rVV10": {"zero-point_energy_above_the_free_gas's_eV": 0.11, "gas's_wavenumbers_per_cm": [220, 280, 400, 820, 980, 1030, 1630, 2740, 2970], "gas's_bonds_Å": [1.009, 1.016], "nearest_contacts_Å": "H···O 1.53, H···O 1.80, H···O 2.15, H···Al 2.42, H···Al 2.52, O···La 2.60", "gas's_Bader_charge": -0.07, "from_its_centre_to_the_untouched_film's_nearest_atom_Å": 2.27, "film's_largest_move_Å": "O 0.41", "film's_strain_energy_eV": 0.52, "film's_bonds_changed": "none", "gas's_atoms_from_its_centre_Å": "O -0.03 0.06 -0.01; H -0.03 -0.76 -0.61; H 0.58 -0.17 0.76", "film's_atoms_within_4_Å_of_that_centre": "O -0.23 -2.15 -1.22; La -2.38 0.11 1.09; O 0.66 -2.24 1.32; La 0.31 2.51 -0.98; O 1.73 0.14 2.10; O -0.95 2.34 1.04; O 2.89 -0.17 -0.53; Al -0.61 -2.90 0.36; Al 2.91 0.79 0.92; O 2.16 2.47 0.79; O 1.33 1.31 -2.87; La 2.25 -2.49 -0.67; O -2.22 -2.53 0.82; La 0.54 1.93 2.85; Al -1.33 -2.01 -2.61; O -1.35 1.70 -2.87; O -1.37 0.67 3.30; Al -0.12 0.74 -3.70; O -3.40 1.55 -0.72; O -2.91 -1.38 -2.25; O -0.49 -0.98 -3.79"}}, "cell 4": {"energy_above_the_free_gas_eV": {"r²SCAN+rVV10": -1.14, "rev-vdW-DF2": -0.96, "PBE0-D3(BJ)": -1.12, "r²SCAN": -0.89}, "r²SCAN+rVV10": {"zero-point_energy_above_the_free_gas's_eV": 0.1, "gas's_wavenumbers_per_cm": [210, 290, 320, 810, 880, 1140, 1470, 2680, 3140], "gas's_bonds_Å": [0.996, 1.02], "nearest_contacts_Å": "H···O 1.53, H···O 1.71, H···Al 2.47, O···La 2.52, H···La 2.56, H···O 2.68", "gas's_Bader_charge": -0.06, "from_its_centre_to_the_untouched_film's_nearest_atom_Å": 2.41, "film's_largest_move_Å": "O 0.50", "film's_strain_energy_eV": 0.35, "film's_bonds_changed": "none", "gas's_atoms_from_its_centre_Å": "O 0.00 0.01 0.06; H -0.79 0.24 -0.54; H 0.79 -0.37 -0.42", "film's_atoms_within_4_Å_of_that_centre": "O -1.91 1.12 -1.12; La -0.51 -1.22 2.20; O 2.13 -1.36 -0.78; La -0.24 2.74 -0.40; O -1.73 0.58 2.21; O 2.28 1.75 0.23; O -0.59 -2.34 -1.89; Al 1.06 -2.63 -1.39; O 1.85 -1.05 2.51; O 1.78 1.56 -2.67; La 3.58 -0.26 0.82; O 0.69 3.18 1.82; O -2.06 -2.95 1.09; La -2.73 -0.98 -2.49; Al 2.28 2.50 1.83; Al 2.85 2.26 -1.37"}}, "cell 5": {"energy_above_the_free_gas_eV": {"r²SCAN+rVV10": -1.2, "rev-vdW-DF2": -1.0, "PBE0-D3(BJ)": -1.16, "r²SCAN": -0.96}, "r²SCAN+rVV10": {"zero-point_energy_above_the_free_gas's_eV": 0.09, "gas's_wavenumbers_per_cm": [180, 320, 350, 910, 1010, 1080, 1580, 2600, 2710], "gas's_bonds_Å": [1.02, 1.022], "nearest_contacts_Å": "H···O 1.51, H···O 1.52, H···Al 2.55, O···La 2.64, H···Al 2.65, H···La 2.73", "gas's_Bader_charge": -0.09, "from_its_centre_to_the_untouched_film's_nearest_atom_Å": 2.28, "film's_largest_move_Å": "O 0.22", "film's_strain_energy_eV": 0.32, "film's_bonds_changed": "none", "gas's_atoms_from_its_centre_Å": "O -0.02 -0.01 -0.06; H -0.27 0.85 0.42; H 0.56 -0.62 0.53", "film's_atoms_within_4_Å_of_that_centre": "O -1.06 1.99 1.01; O 1.45 -1.48 1.41; La 0.21 0.41 -2.65; La -2.64 -0.50 0.56; O -2.03 -0.34 -2.01; O -1.43 -2.16 1.92; O 1.86 -1.16 -2.49; Al 0.29 -2.63 2.07; La 2.13 0.41 2.60; O -0.55 -2.90 -1.91; O 3.52 0.53 0.06; Al -2.13 2.85 -0.11; La 3.09 -1.74 -0.47; Al 0.07 3.16 1.67; O 1.76 2.57 1.77; Al -2.06 -2.08 -2.07; O 1.38 2.64 -2.05; O -1.33 2.97 -1.69; O 0.17 0.03 3.88; O -2.89 -2.63 -0.59"}}}, "notes_on_the_results": {"doubts": ["The gas broke up or bonded to the film in 411 of the learned potential's 854 relaxations to a site, and in r²SCAN+rVV10's runs at 3 of 14 sites. Those runs are left out. Many starts force it into tight places, so that share isn't a likelihood. Such a reaction could hold it more tightly, or carry it through in another form.", "In cell 1, 1 of r²SCAN+rVV10's relaxations to a site didn't converge, so a lower site may have been missed.", "At cell 5's lowest site, the relaxation stopped at its limit, with forces of up to 0.05 eV/Å."]}, "run_times": ["r²SCAN+rVV10 relaxation and vibrations of the free gas, in VASP (3 atoms): 507 s on 16 vCPUs (Intel Xeon).", "single points in r²SCAN+rVV10, then rev-vdW-DF2, then r²SCAN, then PBE0-D3(BJ), in VASP, 12 runs (3 to 108 atoms): 158 to 10,924 s each on 16 vCPUs (AMD EPYC, Intel Xeon).", "r²SCAN+rVV10 relaxation of the film alone, in VASP, 8 runs (105 atoms): 484 to 6,739 s each on 16 vCPUs (AMD EPYC, Intel Xeon).", "the search for sites and paths with the learned potential PET-MAD-S 1.6, 5 runs (108 atoms): 1,484 to 7,156 s each on 16 vCPUs (AMD EPYC).", "r²SCAN+rVV10 relaxation of the gas at a site, in VASP, 14 runs (108 atoms): 361 to 6,269 s each on 16 vCPUs (AMD EPYC, Intel Xeon).", "r²SCAN+rVV10 search for the saddle at a top, in VASP, 18 runs (108 atoms): 783 to 9,874 s each on 16 vCPUs (AMD EPYC, Intel Xeon).", "single points in r²SCAN+rVV10, in VASP, 6 runs (105 atoms): 650 to 3,330 s each on 16 vCPUs (AMD EPYC, Intel Xeon).", "r²SCAN+rVV10 vibrations of the gas in the held film, in VASP, 6 runs (108 atoms): 1,800 to 2,652 s each on 16 vCPUs (AMD EPYC, Intel Xeon).", "r²SCAN+rVV10 relaxations from both sides of the highest top, in VASP (108 atoms): 3,374 s on 16 vCPUs (Intel Xeon)."]}